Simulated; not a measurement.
{"formula": "In6S7", "space_group": "P2_1/m", "property": "surface energy and band edges", "of": {"face": "(0 0 1)", "terminations": ["half a plane of In, with S at 1.22 Å beneath it as cut", "half a plane of In, with S at 0.09 Å beneath it as cut"]}, "method": {"name": "r²SCAN on a slab", "program": "dft"}, "notes": ["The cut leaves half of one plane on each side, and a face that ends in a whole plane can have very different values.", "The cut breaks 12.6 In–S (2.61 to 3.50 Å) bonds per nm², for the two new faces together.", "The slab's two sides differ, so its energy and stress are their means, and any pair of numbers is in the order of the terminations.", "The slab is bare and stoichiometric. A learned potential (PET-OMat) chose its cut."], "caution": "Some of these results are doubtful; see the notes after them.", "values": {"mean_surface_energy_J_per_m2": null, "ionisation_energy_eV": null, "electron_affinity_eV": null}, "structure": {"cell": {"a": 9.168, "b": 3.906, "c": 17.388, "beta": 101.98}, "sites": [["In", "2e", 0.0238, 0.25, 0.1035], ["In", "2e", 0.0711, 0.25, 0.6238], ["In", "2e", 0.327, 0.25, 0.969], ["In", "2e", 0.4718, 0.25, 0.7769], ["In", "2e", 0.6442, 0.25, 0.4531], ["In", "2e", 0.8172, 0.25, 0.6875], ["S", "2e", 0.1163, 0.25, 0.8485], ["S", "2e", 0.1671, 0.25, 0.4971], ["S", "2e", 0.2381, 0.25, 0.2285], ["S", "2e", 0.5371, 0.25, 0.0894], ["S", "2e", 0.5583, 0.25, 0.5898], ["S", "2e", 0.7511, 0.25, 0.324], ["S", "2e", 0.8314, 0.25, 0.9675]], "relaxed_in": "r²SCAN", "starting_structure": "a measured one from the Crystallography Open Database", "slab": {"atoms": 104, "thickness_A": 34.0, "surface_cell": {"a": 7.81, "b": 9.17, "gamma": 90.0}}}, "ground_state": {"method": "r²SCAN", "program": "dft", "energy_above_hull_meV_per_atom": 23, "magnetic_order": "none"}, "notes_on_the_results": {"notes": ["As cut, the slab seems to have an electric field inside, from a polar cut or from charge that passes between its sides, and it wasn't relaxed. Another termination of this face needn't have one. Such a field tilts a slab's levels, and makes its energy depend on its thickness. So its figures are unreliable, and none is given as a value.", "The remaining notes are on the crystal's structure and ground state.", "In r²SCAN, a gap as narrow as this crystal's is often half the real one, or less."], "on_the_method": {"known_error": "None applies, since it gives no value."}}, "run_times": {"this_property": ["The learned potential PET-OMat, first guess at the structure, which DFT may not use (26 atoms): 9 s on 4 vCPUs (Intel Xeon).", "The learned potential PET-OMat, screening and relaxations of candidate slabs, 3 runs (at most 128 atoms): from 3.0 min (1 face) to 10 min (13 faces) on 16 vCPUs (AMD EPYC), summing to 18 min.", "r²SCAN single point, 17 runs: from 21 s (26 atoms, 80 k-points) to 7.2 min (104 atoms, 16 k-points, cell with vacuum) on 16 vCPUs, summing to 30 min.", "r²SCAN single point (104 atoms, 42 k-points, cell with vacuum): 14 min on 32 vCPUs (AMD EPYC).", "r²SCAN relaxation in a fixed cell, 6 runs (cell with vacuum): from 1.9 min (26 atoms, 18 k-points, 8 steps) to 19 min (52 atoms, 18 k-points, 16 steps) on 16 vCPUs, summing to 55 min.", "r²SCAN single point with band energies, 4 runs: from 13 s (26 atoms, 42 k-points, bands at 1 k-point) to 7.3 min (78 atoms, 16 k-points, bands at 15 k-points, cell with vacuum) on 16 vCPUs (AMD EPYC), summing to 16 min.", "r²SCAN single point with band energies (26 atoms, 30 k-points, bands at 1 k-point): 39 s on 4 vCPUs (AMD EPYC).", "HSE06 single point with band energies (26 atoms, 30 k-points, bands at 2 k-points): 5.1 min on 32 vCPUs (AMD EPYC).", "HSE06 single point, 2 runs (52 atoms, 5 k-points, cell with vacuum): 49 min to 2.1 h each on 16 vCPUs.", "Together these used 89 vCPU-hours.", "These runs were for 4 cuts of its faces together."]}}